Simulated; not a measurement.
{"formula": "SrMg6Si2", "space_group": "P4/mmm", "property": "orbital make-up of the electronic states", "method": {"name": "r²SCAN, with Löwdin's projections of the states", "program": "our DFT code", "known_error": "In our tests on 61 crystals, our DFT code and VASP agreed within 0.05 eV on a centre and 1 point on a share nine times in ten, but another choice of orbitals often changes a share by 10 to 60% of itself, and typically moves a centre by 0.1 eV, or by 0.3 for an early metal's d and 0.7 for a metal's p."}, "notes": ["Our DFT code projects the states on free atoms' orbitals, made orthogonal by Löwdin's method, and our own script averages over energy, so counts and shares are approximate.", "A shell's centre is the mean energy of the middle 80% of its filled states, over all its element's atoms, and its marks are the means around their 10% and 90% points. Its count includes its share of the bonds, so a formally empty shell has one too.", "Energies are from the Fermi level, and states are counted down to −17 eV. A shell may have gaps between its marks, so its centre is a mean and needn't be a level. Weight in a distant band can pull a mark far out, and the centre too.", "Densities of states are of both spins, and are converged to about 5%, except beside narrow peaks and in dips. Those at the Fermi level are averaged over about 0.1 eV, so beside a steep edge they take in its tail.", "The empty d shell of Sr is projected on for the shares, and not for the counts.", "The d shell of Sr is wide enough to take in part of the neighbours' states, so its weight at the Fermi level can be too high."], "caution": "Some of these results are doubtful; see the notes after them.", "values": {"filled_shells": {"Si 3p": {"electrons_per_atom": 4.0, "centre_eV": -2.58, "lower_mark_eV": -5.3, "upper_mark_eV": -0.8}}, "states_at_the_fermi_level_per_eV_per_atom": 0.31, "mean_states_per_eV_per_atom_in_ranges_from_the_fermi_level": {"−1.5 to 0 eV": 0.35, "−0.3 to 0 eV": 0.3, "0 to 0.3 eV": 0.35, "0 to 1.5 eV": 0.39}, "shares_at_the_fermi_level_percent": {"Si 3p": 22, "Sr 4d": 12, "the rest": 66}, "states_at_the_fermi_level_per_eV_per_atom_of_its_element": {"Sr 4d": 0.34, "Si 3p": 0.31}}, "structure": {"cell": {"a": 4.445, "c": 10.299}, "sites": [["Sr", "1a", 0, 0, 0], ["Mg", "1b", 0, 0, 0.5], ["Mg", "1d", 0.5, 0.5, 0.5], ["Mg", "4i", 0, 0.5, 0.2757], ["Si", "2h", 0.5, 0.5, 0.1197]], "relaxed_in": "r²SCAN", "starting_structure": "a calculated one from the Alexandria database"}, "ground_state": {"method": "r²SCAN", "program": "our DFT code", "energy_above_hull_meV_per_atom": 35, "magnetic_order": "none"}, "notes_on_the_results": {"notes": ["Within 1.5 eV of the Fermi level the density of states, per eV and atom and averaged over about 0.1 eV, is highest (0.51) at +1.30 eV. Within 1.5 eV of the Fermi level it is lowest (0.28) at +0.60 eV.", "The rest of the states lies in shells that aren't named, such as most elements' outer s, or in no orbital, as between the atoms. At the Fermi level it is so large that the named shells are a poor description. Most metals' empty p shells aren't projected on, so their neighbours' counts and shares take in part of that weight."]}, "run_times": {"this_property": ["Our DFT code, r²SCAN single point with density of states, 2 runs (9 atoms, 256 k-points, 1,575-point k-mesh for the density of states): 12 to 13 s each on 16 vCPUs (AMD EPYC).", "Of these, the runs added for the analysis of the shells (methods run: r²SCAN) used 3.5 vCPU-minutes.", "Of these, the runs added for the analysis of the Fermi level (methods run: r²SCAN) used 3.2 vCPU-minutes.", "A calculation may also rest on runs that weren't added for it."]}}